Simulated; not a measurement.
{"property": "formation energy and charge levels of a defect in a 2D semiconductor or insulator", "host": "monolayer SnS₂ (1T)", "formula": "SnS2", "defect": "Na on a site of Sn beside a vacancy on a site of S", "symbol": "Na_Sn–v_S", "series": ["Atoms on a site of Sn, beside a vacancy on a site of S, in monolayer SnS₂, with what is put in changing", "Monolayers with Na on the site of a cation beside a vacancy on the site of an anion, with the host changing"], "method": "Plane-wave PAW DFT in our DFT code, on a free-standing monolayer that repeats only in its plane, with no symmetry and no vibrations. r²SCAN+rVV10 made 68 rough relaxations in a cell of 36 sites at one k-point, from different sites, remade bonds, random moves and net spins, and from the lowest neutral shapes among 120 relaxations in a learned potential. The search had no starts from the learned potential PET-MAD. In 3,051 other cases its starts gave a neutral form over 0.1 eV (4% of a typical gap) below the other first starts' in 1.0%, and such a form of another defect in 2.4%. That test covered only neutral states. r²SCAN+rVV10 relaxed the lowest few at each charge in the main cell of 108 sites at Γ, and HSE06, which has no dispersion here, relaxed the lowest few of those, and each charge's shape at the next. r²SCAN+rVV10 also tried HSE06's lowest. rev-vdW-DF2 relaxed only r²SCAN+rVV10's lowest, or failing that HSE06's. Each of these three functionals has its own lattice, which is held. Forces were brought under 0.025 eV/Å. The charges from −2 to +2 were tried. The screened hybrid is a single point on HSE06's structure. It is r²SCAN with a share of exact exchange that follows the sheet's calculated screening, from 13% at short range to 100% at long range. Spin–orbit coupling is only in the values that name it, which are single points with any moment along the normal. Each listed charge's lowest state in the main cell was tested by our DFT code's search for lower electronic states. A charged cell is corrected to a lone defect by our own form of the dielectric-slab correction (after Komsa and others, Phys. Rev. X 4, 031044), with r²SCAN+rVV10's static polarisabilities and the far atoms' potentials.", "lab_check_and_known_error": "This kind missed its lab check for levels, sites and ionisation energies, and passed it for the type of doping. The levels were measured by tunnelling in Mo and W dichalcogenides on substrates, while these sheets are free, and are themselves uncertain by 0.1 to 0.35 eV. With spin–orbit shifts added, HSE06's one-electron levels missed 21 measured depths by 0.30 eV on average (14% of the gap, against a mark of 10%), mostly by being shallower, and ordered 87% of clearly different pairs rightly. Its charge transition levels missed 12 by 0.29 eV (15%), the screened hybrid's by 0.27 (14%), and both ordered only 55% rightly. HSE06 had the measured type of doping in 24 of 26 cases, and the site, shape or spin in 10 of 14, some of them measured on thicker crystals, and two hosts' ionisation energies missed by 3% on average. Before doubtful measurements were set aside those were 25 of 29, 10 of 15 and, for three hosts, 6%. No formation energy was checked against a measurement. In r²SCAN+rVV10, and mostly in Mo and W dichalcogenides, a cell about twice as large moved formation energies and levels by 0.02 eV on average (under 1% of the mean energy or gap), though a shallow carrier's can move by 0.2. In that functional VASP repeated 49 formation energies to 0.02 eV on average (0.7% of their mean size), and 99 levels to under 0.01 eV (0.3% of the gap). In 59 cases from across this kind, a search with three times the starts found an HSE06 state that was over 0.1 eV lower (4% of a typical gap) at 10 of 195 charges, by up to 0.85 eV, though at none in a Mo or W dichalcogenide.", "definitions": "A defect counts as named while its guests stay near their sites and no other atom leaves its own by most of a bond. Other defects of the same atoms, such as swaps, weren't searched in full. Charge transition levels are thermodynamic, between the lowest shapes and spins found at each charge, and include the weakly screened energy of charging a sheet in vacuum. Of the band gaps, only the screened hybrid's and G₀W₀'s have that energy too, so a level just beyond another method's edge (a negative depth) can be inside a free sheet's gap. The screened hybrid's depths can be a few tenths of an eV too large, as its gap is mostly wider than G₀W₀'s and lacks spin–orbit coupling. A substrate or a dielectric would narrow the gap, and make donors and acceptors shallower. A carrier spreads over the cell if its mean weight on the outer half of the atoms is over 60% of that on all. A charge that is only such a carrier isn't counted, and a method that doesn't hold a charge has no value for its levels. A defect that is positive at mid-gap acts as a donor, and one that is negative as an acceptor, while a neutral one may still be a deep trap. There two charges are given where a level lies within 0.1 eV, and a neutral defect's spread carrier counts as given up. The screening length is 2π times the in-plane polarisability. One-electron levels are Kohn–Sham eigenvalues above that method's valence band, aligned by the far atoms with no charge correction. They're among the ten bands on either side of the last filled one, less those that spread over the cell. Without spin or spin–orbit coupling each holds two electrons. HSE06's solid reservoirs have r²SCAN+rVV10's cells, which are scaled to its own minimum unless they hold layers, chains or molecules. In a limit that is rich in one of the host's elements, the monolayer sets the other's, and no further compound is considered. A method in which the monolayer is unstable against its elements has no such limits. Heights count from the bent sheet, and nearest atoms are in Å from the defect's middle, with z along the normal. Moments are Hirshfeld's. A small v is a vacancy.", "notes": ["At the charge +2 the atoms ended in HSE06 as another defect than when neutral, or didn't settle, so the levels and the stable charges leave it out.", "In HSE06 the level to the charge -2 lies well inside the conduction band, and isn't listed."], "host_values": {"lattice_constants_Å": {"HSE06": [3.66], "r²SCAN+rVV10": [3.655], "rev-vdW-DF2": [3.683]}, "bonds_in_HSE06_Å": {"Sn–S": [2.56]}, "band_gap_eV": {"HSE06": 2.52, "screened hybrid": 3.58, "r²SCAN+rVV10": 1.95, "rev-vdW-DF2": 1.48, "r²SCAN+rVV10 with spin–orbit coupling": 1.96, "G₀W₀ from r²SCAN, on HSE06's structure": 3.38}, "valence_band_from_the_vacuum_eV": {"HSE06": -7.44, "screened hybrid": -8.03, "r²SCAN+rVV10": -7.11, "rev-vdW-DF2": -6.95, "r²SCAN+rVV10 with spin–orbit coupling": -7.11}, "static_screening_length_in_r²SCAN+rVV10_Å": 46.2, "carriers_trapped_by_the_perfect_sheet": {"about": "In the same cells and methods, the sheet with no defect was searched for a pair of holes or of electrons that traps itself, from joined atoms and broken bonds, and in HSE06 for a single carrier, from a few distortions. A positive depth means that they are lower trapped than in the band, and a negative one that the state is metastable. No barrier to trapping was calculated, and none of this was checked against a measurement.", "states": [{"carriers": "two holes", "structure_in_HSE06": "Of the host's atoms, these have drawn together: S–S from 3.66 to 2.11 Å. Of the host's atoms, these have drawn apart: S–Sn from 2.56 to 3.73 Å and S–Sn from 2.56 to 3.74 Å. The sheet bends by 0.2 Å across the cell.", "transition": "(+2/0)", "above_the_valence_band_eV": {"HSE06": 0.08, "screened hybrid": 0.51, "r²SCAN+rVV10": -0.37}}]}, "formation_energy_eV_per_formula_unit": {"HSE06": -1.36, "r²SCAN+rVV10": -1.38, "rev-vdW-DF2": -1.11}}, "formation_energy_when_neutral_eV": {"from bcc Na, α-Sn and α-S": {"HSE06": 2.13, "r²SCAN+rVV10": 2.24, "rev-vdW-DF2": 1.87}, "on the two limits": "They are lower bounds, since a guest's own compounds with the host's elements may form first, which can raise them by several eV.", "Sn-rich, with Na from bcc Na": {"HSE06": 1.45, "r²SCAN+rVV10": 1.55, "rev-vdW-DF2": 1.32}, "S-rich, with Na from bcc Na": {"HSE06": 0.77, "r²SCAN+rVV10": 0.86, "rev-vdW-DF2": 0.76}}, "energy_to_part_it_into_its_two_neutral_defects_eV": {"HSE06": 1.79, "r²SCAN+rVV10": 2.04, "rev-vdW-DF2": 1.53}, "charge_with_the_Fermi_level_at_mid_gap": {"HSE06": "-1", "screened hybrid": "-1", "r²SCAN+rVV10": "-1", "rev-vdW-DF2": "0 or -1"}, "charges_stable_within_the_gap": {"HSE06": [1, 0, -1], "screened hybrid": [1, 0, -1]}, "charge_transition_levels": [{"transition": "(+1/0)", "caution": "Some of these results are doubtful; see the notes after them.", "from_the_vacuum_eV": {"HSE06": -7.13, "screened hybrid": -7.19, "r²SCAN+rVV10": -7.08, "rev-vdW-DF2": -6.99, "r²SCAN+rVV10 with spin–orbit coupling": -7.08}, "above_the_valence_band_eV": {"HSE06": 0.31, "screened hybrid": 0.84, "r²SCAN+rVV10": 0.03, "rev-vdW-DF2": -0.05, "r²SCAN+rVV10 with spin–orbit coupling": 0.03}, "below_the_conduction_band_eV": {"HSE06": 2.21, "screened hybrid": 2.75, "r²SCAN+rVV10": 1.92, "rev-vdW-DF2": 1.53, "r²SCAN+rVV10 with spin–orbit coupling": 1.92}, "notes_on_the_results": {"caution": ["At the charge +1 the same atoms were 1.3 eV lower as another defect, in HSE06, which isn't counted."]}}, {"transition": "(0/-1)", "from_the_vacuum_eV": {"HSE06": -6.35, "screened hybrid": -6.4, "r²SCAN+rVV10": -6.27, "rev-vdW-DF2": -6.23, "r²SCAN+rVV10 with spin–orbit coupling": -6.27}, "above_the_valence_band_eV": {"HSE06": 1.09, "screened hybrid": 1.62, "r²SCAN+rVV10": 0.84, "rev-vdW-DF2": 0.71, "r²SCAN+rVV10 with spin–orbit coupling": 0.84}, "below_the_conduction_band_eV": {"HSE06": 1.43, "screened hybrid": 1.96, "r²SCAN+rVV10": 1.11, "rev-vdW-DF2": 0.77, "r²SCAN+rVV10 with spin–orbit coupling": 1.12}}], "agreement_of_the_methods": "HSE06, r²SCAN+rVV10 and rev-vdW-DF2 agree on the sign of the formation energy from the elements, and span 0.37 eV, or 17% of the largest. HSE06, screened hybrid, r²SCAN+rVV10 and rev-vdW-DF2 agree on its charge at mid-gap, though a level lies close to there. From the vacuum, the 4 functionals' (+1/0) levels span 0.20 eV, or 8% of HSE06's gap. From the vacuum, the 4 functionals' (0/-1) levels span 0.17 eV, or 7% of HSE06's gap.", "states": [{"charge": 1, "method": "HSE06", "net_spin_μB": 2, "structure": "One Na lies 0.73 Å along the normal and 0.59 Å sideways from a site of Sn, with 5 S at 2.74 (×2), 2.80 (×2) and 2.86 Å and 2 Sn at 3.64 Å. A site of S is empty, and around it Sn–Sn is 4.18 Å, against 3.66 Å in the perfect sheet. The two sites are 2.56 Å apart. The sheet bends by 0.4 Å across the cell.", "largest_moments_μB": ["S 0.60", "S 0.60", "S 0.59"], "Bader_charges_e": ["Na +0.86"], "one_electron_levels_in_the_gap_eV": {"HSE06": ["1.19: down, empty, 93% on S, 5% on Sn", "1.69: down, empty, 94% on S"], "r²SCAN+rVV10 with spin–orbit coupling": ["0.08: filled", "0.47: empty", "0.80: empty"]}, "charge_correction_eV": 0.62, "nearest_atoms": ["Na 0.00 -0.76 0.75", "S 0.00 -3.20 -0.75", "S 1.76 -0.28 -1.37", "S -1.76 -0.28 -1.37", "S -1.96 -2.45 1.63", "S 1.96 -2.45 1.64", "Sn -2.09 1.93 -0.53", "Sn 2.09 1.93 -0.53", "S -1.80 3.80 1.14", "S 1.80 3.80 1.14", "Sn -3.63 -1.32 -0.04", "Sn 3.63 -1.32 -0.04", "S 3.64 0.88 1.30", "S -3.64 0.87 1.29", "Sn 1.86 -4.60 0.28", "Sn -1.86 -4.60 0.28", "S 0.00 2.85 -1.72"]}, {"charge": 0, "method": "HSE06", "net_spin_μB": 1, "structure": "One Na lies 0.61 Å along the normal and 0.22 Å sideways from a site of Sn, with 5 S at 2.67 (×2), 2.80 (×2) and 3.21 Å. A site of S is empty, and around it Sn–Sn is 4.16 Å, against 3.66 Å in the perfect sheet. The two sites are 2.57 Å apart. The sheet bends by 0.3 Å across the cell.", "largest_moments_μB": ["S 0.74"], "Bader_charges_e": ["Na +0.85"], "one_electron_levels_in_the_gap_eV": {"HSE06": ["0.22: up, filled, 93% on S, 6% on Sn", "0.26: down, filled, 92% on S, 5% on Sn", "1.30: down, empty, 93% on S, 5% on Sn"], "r²SCAN+rVV10 with spin–orbit coupling": ["0.12 (×2): filled", "0.28: filled", "0.35: filled", "0.67: empty"]}, "nearest_atoms": ["Na 0.00 -0.95 0.65", "S 1.80 -0.15 -1.34", "S -1.80 -0.15 -1.34", "S 0.00 -3.48 -1.32", "S 2.06 -2.30 1.69", "S -2.06 -2.30 1.69", "Sn -2.08 2.06 -0.45", "Sn 2.08 2.06 -0.45", "S -1.81 3.97 1.18", "S 1.81 3.97 1.18", "Sn 3.62 -1.18 0.09", "Sn -3.62 -1.18 0.09", "S 3.65 1.06 1.36", "S -3.65 1.06 1.36", "Sn -1.87 -4.30 0.28", "Sn 1.87 -4.30 0.28", "S 0.00 2.99 -1.65"], "next_states_found": [{"higher_by_eV": {"HSE06": 0.0}, "net_spin_μB": 1, "structure": "One Na lies 0.57 Å along the normal and 0.32 Å sideways from a site of Sn, with 5 S at 2.67, 2.71 (×2) and 2.87 (×2) Å and 1 Sn at 3.56 Å. A site of S is empty, and around it Sn–Sn is 4.18 Å, against 3.66 Å in the perfect sheet. The two sites are 2.56 Å apart. The sheet bends by 0.3 Å across the cell."}, {"higher_by_eV": {"HSE06": 0.33}, "net_spin_μB": 1, "structure": "One S lies 0.78 Å inwards and 1.07 Å sideways from a site of S, with 1 S at 2.04 Å, 1 Sn at 2.47 Å and 1 Na at 2.80 Å. From it, that site's other neighbours are 1 Sn at 3.49 Å. One Na lies 0.41 Å beyond the sheet's outer plane of atoms, in a hollow, with 3 S at 2.67 (×2) and 2.80 Å. A site of Sn is empty, and around it S–S is 3.57, 3.80, 3.85, 4.23 and 4.36 Å, against 3.59 and 3.66 Å in the perfect sheet. A site of S is empty, and around it Sn–Sn is 3.61 Å, against 3.66 Å in the perfect sheet. Of the host's atoms, these have drawn apart: S–Sn from 2.56 to 3.72 Å. The sheet bends by 0.4 Å across the cell."}]}, {"charge": -1, "method": "HSE06", "net_spin_μB": 0, "structure": "One Na lies 0.30 Å along the normal from a site of Sn, with 5 S at 2.71 (×2), 2.76 (×2) and 2.79 Å and 4 Sn at 3.54 (×2) and 3.61 (×2) Å. A site of S is empty, and around it Sn–Sn is 4.17 Å, against 3.66 Å in the perfect sheet. The two sites are 2.56 Å apart. The sheet bends by 0.2 Å across the cell.", "Bader_charges_e": ["Na +0.84"], "one_electron_levels_in_the_gap_eV": {"HSE06": ["0.12: filled, 92% on S, 6% on Sn", "0.21: filled, 92% on S, 8% on Sn", "0.41: filled, 92% on S, 5% on Sn", "0.46: filled, 92% on S, 5% on Sn"], "r²SCAN+rVV10 with spin–orbit coupling": ["0.00 (×2): filled", "0.07 (×2): filled", "0.11 (×2): filled", "0.21 (×4): filled", "0.52 (×2): filled", "0.58 (×2): filled"]}, "charge_correction_eV": 0.59, "nearest_atoms": ["Na 0.00 -1.07 0.31", "S -1.85 0.03 -1.42", "S 1.85 0.03 -1.42", "S 0.00 -3.30 -1.37", "S 2.08 -2.17 1.64", "S -2.08 -2.18 1.65", "Sn -2.09 2.18 -0.43", "Sn 2.09 2.19 -0.44", "S -1.81 4.10 1.21", "S 1.81 4.10 1.21", "Sn 1.78 -4.13 0.12", "Sn -1.78 -4.13 0.12", "Sn 3.60 -1.06 0.05", "Sn -3.60 -1.07 0.06", "S 3.65 1.18 1.35", "S -3.65 1.18 1.36", "S 0.00 3.13 -1.62"]}], "lowest_neutral_shapes_of_the_search": [{"method": "r²SCAN+rVV10, roughly, in the small cell", "above_the_lowest_eV": 0.0, "net_spin_μB": 1, "structure": "One Na lies 0.59 Å along the normal and 0.27 Å sideways from a site of Sn, with 5 S at 2.68, 2.71, 2.73, 2.81 and 2.91 Å and 1 Sn at 3.55 Å. A site of S is empty, and around it Sn–Sn is 4.11 Å, against 3.66 Å in the perfect sheet. The two sites are 2.57 Å apart. The sheet bends by 0.2 Å across the cell."}, {"method": "r²SCAN+rVV10, roughly, in the small cell", "above_the_lowest_eV": 0.21, "net_spin_μB": 1, "structure": "One Na lies 0.82 Å along the normal from a site of Sn, with 5 S at 2.64, 2.66, 2.76, 2.85 and 2.98 Å and 3 Sn at 3.65 Å. Around a taken site of Sn, S–S has closed from 3.66 to 3.01 Å. A site of S is empty, and around it Sn–Sn is 3.96 Å, against 3.66 Å in the perfect sheet. The two sites are 2.57 Å apart. The sheet bends by 0.2 Å across the cell."}], "run_times": ["r²SCAN+rVV10 single point in our DFT code (36 atoms): 12 s on 4 vCPUs (AMD EPYC).", "r²SCAN+rVV10 rough relaxations of the search, up to eight in turn, in our DFT code, 15 runs (35 atoms): 88 to 3,624 s each on 4 vCPUs (AMD EPYC 9755).", "relaxations with a learned potential, and not DFT (35 atoms): 11 s on one shared H100.", "r²SCAN+rVV10 single point in our DFT code, 7 runs (107 to 108 atoms): 27 to 133 s each on 16 vCPUs (AMD EPYC, AMD EPYC 9755, Intel Xeon 6975P-C).", "r²SCAN+rVV10 relaxation in our DFT code, 13 runs (107 atoms): 164 to 1,941 s each on 16 vCPUs (AMD EPYC 9755, Intel Xeon 6975P-C).", "HSE06 single point in our DFT code (108 atoms): 14 s on one H100.", "HSE06 relaxation in our DFT code, 17 runs (107 atoms): 12 to 50 s each on one H100.", "HSE06 search for a lower electronic state in our DFT code, 7 runs (107 atoms): 24 to 42 s each on one H100.", "r²SCAN+rVV10 search for a lower electronic state in our DFT code, 5 runs (107 atoms): 205 to 281 s each on 16 vCPUs (AMD EPYC 9755, Intel Xeon 6975P-C).", "screened hybrid single point in our DFT code (108 atoms): 26 s on one H200.", "screened hybrid single point with a search for a lower electronic state in our DFT code, 5 runs (107 atoms): 34 to 79 s each on one H100.", "rev-vdW-DF2 single point in our DFT code (108 atoms): 23 s on 16 vCPUs (AMD EPYC).", "rev-vdW-DF2 relaxation with a search for a lower electronic state in our DFT code, 5 runs (107 atoms): 120 to 541 s each on 16 vCPUs (AMD EPYC 9755).", "r²SCAN+rVV10 spin–orbit single point in our DFT code (108 atoms): 13 s on one H200.", "r²SCAN+rVV10 spin–orbit single point with a search for a lower electronic state in our DFT code, 5 runs (107 atoms): 18 to 27 s each on one H100."]}